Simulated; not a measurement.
{"formula": "NiCoMnF6", "space_group": "P4_2nm", "property": "effective masses", "method": {"name": "r²SCAN+U without spin–orbit coupling or phonons, as the bare bands' conductivity masses, averaged over each edge's carriers at 300 K", "program": "The DFT code and BoltzTraP2 26.3.1"}, "notes": ["A carrier's mass is the harmonic mean over directions.", "The distance to the next band is the least at one k-point, among the states within 0.1 eV of the edge.", "The moments are held in their order, which a real crystal may have lost at 300 K. Another order, even of nearly the same energy, can halve or double a heavy mass.", "Values are capped at 50 mₑ. A heavier mass is only rough, and the interpolation's noise can make it far too light.", "These masses can depend strongly on the U, and with the same U two codes differed by a quarter in one of our tests. Real carriers in such a crystal may hop as small polarons, which are left out.", "The remaining notes are on the crystal's structure and ground state.", "In our tests on five chlorides and bromides, the gap in r²SCAN with a U was up to 1.5 eV too narrow. We have tested no fluoride, whose gap may be several eV too narrow.", "r²SCAN+U can choose the wrong magnetic order, or give one to a crystal that really has none."], "caution": "Some of these results are doubtful; see the notes after them.", "values": {"electron_mass_mₑ": "over 50", "electron_masses_by_direction_mₑ": {"in the ab plane": "over 50", "along c": "over 50"}, "electron_density_of_states_mass_mₑ": 42, "effective_density_of_conduction_states_at_300_K_per_cm3": 6.9e+21, "conduction_bottom_at": "X", "distance_to_the_next_conduction_band_of_its_spin_eV": 0.19, "hole_mass_mₑ": 5.3, "hole_masses_by_direction_mₑ": {"in the ab plane": 3.6, "along c": "over 50"}, "hole_density_of_states_mass_mₑ": 10, "effective_density_of_valence_states_at_300_K_per_cm3": 8.2e+20, "valence_top_at": "R", "distance_to_the_next_valence_band_of_its_spin_eV": 0.01}, "structure": {"cell": {"a": 4.753, "c": 9.537}, "sites": [["Ni", "2a", 0, 0, 0], ["Co", "2a", 0, 0, 0.334], ["Mn", "2a", 0, 0, 0.6665], ["F", "4c", 0.1892, 0.1892, 0.1642], ["F", "4c", 0.1987, 0.1987, 0.8402], ["F", "4c", 0.202, 0.202, 0.4963]], "relaxed_in": "r²SCAN+U (U = 2.4 eV on Ni, 2.3 eV on Co and 1.7 eV on Mn)", "starting_structure": "a calculated one from the Alexandria database"}, "ground_state": {"method": "r²SCAN+U", "program": "dft", "energy_above_hull_meV_per_atom": 3, "magnetic_order": "antiferromagnetic"}, "notes_on_the_results": {"notes": ["The conduction band comes within 0.02 eV of its bottom at R too.", "Electrons, whose edge lies at X: 200 mₑ in the ab plane and over 100000 along c, with a harmonic mean of 290. Their band comes within 0.02 eV of that edge at R, where the gap counts as direct. Their density-of-states mass, with all bands and valleys, is 42.2 mₑ. At the edge's own wavevector, the next band of its spin lies 0.30 eV higher. Among the states within 0.1 eV of the edge, that vertical distance falls to about 0.19 eV.", "Holes, whose edge lies at R: 3.57 mₑ in the ab plane and over 540 along c, with a harmonic mean of 5.34. Their density-of-states mass, with all bands and valleys, is 10.2 mₑ. At the edge's own wavevector, the next band of its spin lies 0.34 eV lower. Among the states within 0.1 eV of the edge, that vertical distance falls to about 0.01 eV."], "on_the_method": {"known_error": "We have no test on magnets or on bands as narrow as its electrons' and holes', whose masses depend strongly on the functional and the U, and whose real carriers often hop as small polarons."}}, "run_times": {"this_property": ["r²SCAN+U single point with band energies, 6 runs (18 atoms, 192 k-points, spin-polarised): from 21 s (bands at 1 k-point) to 1.9 min (bands at 320 k-points) on 16 vCPUs (AMD EPYC), summing to 6.0 min.", "BoltzTraP2, band interpolation and Boltzmann transport (18 atoms, 12 bands, 312 irreducible k-points): 7 s on 4 vCPUs (Intel Xeon).", "Together these used 97 vCPU-minutes."]}}